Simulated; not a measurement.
{"film": "amorphous La₂O₃", "gas": "N₂", "method": "Plane-wave PAW DFT in VASP 6.6.1, at Γ, in fixed periodic cells with one neutral molecule or atom of the gas. The learned potential PET-MAD-S 1.6, with D3, proposed the sites and paths, and chose the optimiser's steps. Any structure here was then relaxed on r²SCAN+rVV10's own forces, with a cutoff of 400 eV and VASP's standard PAW datasets for most non-metals. Those settings also gave the vibrations, and leave multiple bonds such as N₂'s about 1% too long. Energies are single points at those structures, with more accurate datasets and a cutoff of 600 eV, in r²SCAN+rVV10, rev-vdW-DF2, PBE0-D3(BJ) and r²SCAN. The last lacks long-range dispersion, and any of them may prefer another site or path than the first's. Spin is assumed to be absent. Energies have no zero-point or thermal term, unless they say so.", "cells": "The film is modelled by 6 periodic cells, with no surface, which were chosen from 9 for a low energy and a wide gap. First the learned potential PET-MAD-S 1.6 quenched them from the melt at a median of about 400 K/ps, with springs to keep hot anions from pairing. r²SCAN, in an earlier build of our DFT code, then aged each by keeping whichever of over 100 local disturbances lowered it, and r²SCAN+rVV10 relaxed it to zero stress. This case tried 5 of them, with their atoms relaxed again in VASP.", "check_against_measurements": "This case has no verdict of its own. r²SCAN+rVV10's medians, with zero-point energy, were compared with measurements by marks that were set beforehand. For He, Ne, H₂, O₂, Ar and N₂ in plain, melt-quenched amorphous SiO₂ they're 0.07 eV from silica glass's heats of solution on average, and five bind too strongly. That passes the mark of 0.1 eV, but is 64% of their mean size, so it shows little more than that they're small. SiO₂ of ordinary density that was built by bond switching does the same.", "known_errors": "These are in r²SCAN+rVV10, with percentages of the values' mean size. A case's cells scatter by 0.12 eV (33%) on average, as a standard deviation, so a median of five is itself rough. In cells of 22 films, nearly all of light elements, eight k-points, relaxing at the final settings, or single points in a second code (our DFT code) each moved the value by at most 0.006 eV (under 2%) on average, as did eight copies of the cell with one molecule, in the learned potential. A harder search from another seed found a site more than 0.05 eV lower in 1 of 30 cells, by 0.38 eV (57% of that one).", "film_alone": {"atoms_in_a_cell": {"La": 42, "O": 63}, "density_g_per_cm3": 6.2, "median_gap_at_Γ_eV": {"r²SCAN+rVV10": 3.69, "rev-vdW-DF2": 3.25, "PBE0-D3(BJ)": 5.51, "r²SCAN": 3.78}}, "definitions": "A cell's energy of solution is that of moving one molecule or atom from the vacuum to the lowest site found in that cell, and is negative where it binds. The gas has to stay whole, with no new covalent bond, though it may bind to a metal's ion, and H₂O, NH₃, HF and H₂ to any cation. The potential relaxed it from dozens of starts in each cell, and r²SCAN+rVV10 from the lowest few of those. A real film also has rare sites that cells so small lack, which could hold the first of a gas more tightly. The gas's vibrations are harmonic, with the film held. One whose force constant is negative or under 0.05 eV/Å² is listed as soft, and is raised to that wherever it's used. The film's strain energy is that of its atoms as they stand, with the gas taken away, minus the relaxed film's. Two of the film's atoms count as bonded up to 0.33 Å beyond their covalent radii's sum, but not a metal to a metal, Si or Ge, nor two cations that only share an edge. A bond is listed as broken or made only if their distance also changes by more than 0.5 Å.", "cells_with_a_value": 5, "doubts": ["Some of these results are doubtful; see the notes after them."], "free_gas_in_r²SCAN+rVV10": {"bonds_Å": [1.111], "wavenumbers_per_cm": [2500]}, "median_energy_of_solution_eV": {"r²SCAN+rVV10": 0.27, "rev-vdW-DF2": 0.38, "PBE0-D3(BJ)": 0.45, "r²SCAN": 0.62}, "methods_with_dispersion_agree": {"on_the_sign": true, "spread_eV": 0.18, "as_a_percent_of_r²SCAN+rVV10's": 67}, "r²SCAN+rVV10's_median_with_the_gas's_zero-point_energy_eV": 0.31, "by_cell": {"cell 1": {"energy_above_the_free_gas_eV": {"r²SCAN+rVV10": 0.43, "rev-vdW-DF2": 0.44, "PBE0-D3(BJ)": 0.42, "r²SCAN": 0.74}, "r²SCAN+rVV10": {"zero-point_energy_above_the_free_gas's_eV": 0.05, "gas's_wavenumbers_per_cm": [100, 140, 230, 230, 320, 2320], "gas's_bonds_Å": [1.125], "nearest_contacts_Å": "N···O 2.60, N···O 2.71, N···O 2.78, N···O 2.85, N···O 2.85, N···La 2.87", "gas's_Bader_charge": -0.2, "from_its_centre_to_the_untouched_film's_nearest_atom_Å": 1.5, "film's_largest_move_Å": "O 1.68", "film's_strain_energy_eV": 0.35, "part_of_that_which_stays_once_the_film_is_relaxed_without_the_gas_eV": 0.18, "film's_bonds_changed": {"broken": {"La–O": 11}, "made": {"La–O": 8}}, "gas's_atoms_from_its_centre_Å": "N -0.52 -0.14 -0.17; N 0.52 0.14 0.17", "film's_atoms_within_4_Å_of_that_centre": "O 1.91 1.25 -1.73; La -0.30 -0.77 2.76; O -0.59 -2.04 -2.10; O -1.95 0.73 2.14; O -1.05 -2.49 1.37; O -1.73 1.64 -1.93; La 1.60 -1.16 -2.37; La -2.11 2.39 0.44; O 2.36 -2.26 -0.44; O 1.80 -1.76 2.33; La 3.49 -0.67 0.91; La 0.24 2.48 -2.75; La -2.30 -2.89 -0.62; La 2.59 2.72 0.14; O 2.81 1.38 2.21; O -0.38 3.38 1.82; La 1.04 -3.64 0.85; La -1.93 -0.48 -3.36"}}, "cell 2": {"energy_above_the_free_gas_eV": {"r²SCAN+rVV10": 0.27, "rev-vdW-DF2": 0.38, "PBE0-D3(BJ)": 0.45, "r²SCAN": 0.62}, "r²SCAN+rVV10": {"zero-point_energy_above_the_free_gas's_eV": 0.04, "gas's_wavenumbers_per_cm": [110, 110, 150, 190, 220, 2370], "gas's_bonds_Å": [1.12], "nearest_contacts_Å": "N···La 2.84, N···O 2.92, N···O 2.94, N···La 2.94, N···O 2.96, N···O 2.96", "gas's_Bader_charge": -0.18, "from_its_centre_to_the_untouched_film's_nearest_atom_Å": 1.08, "film's_largest_move_Å": "O 2.82", "film's_strain_energy_eV": 0.52, "part_of_that_which_stays_once_the_film_is_relaxed_without_the_gas_eV": 0.47, "film's_bonds_changed": {"broken": {"La–O": 6}, "made": {"La–O": 9}}, "gas's_atoms_from_its_centre_Å": "N 0.36 -0.38 0.20; N -0.36 0.38 -0.20", "film's_atoms_within_4_Å_of_that_centre": "O 0.90 0.96 2.73; O -2.49 -1.64 -0.57; O 2.73 1.00 -0.97; La 1.98 2.18 0.91; O 0.75 -2.27 -2.02; La -2.07 -0.05 -2.42; O -0.49 -1.92 2.57; La -1.42 0.28 3.05; La 1.89 -1.32 2.53; La 2.16 -0.46 -2.71; O -2.61 1.63 1.68; O -0.06 0.33 -3.52; La -1.91 3.12 -0.11; O -3.27 1.57 -1.27; La -0.77 -3.76 -1.09"}}, "cell 3": {"energy_above_the_free_gas_eV": {"r²SCAN+rVV10": 0.25, "rev-vdW-DF2": 0.36, "PBE0-D3(BJ)": 0.33, "r²SCAN": 0.57}, "r²SCAN+rVV10": {"zero-point_energy_above_the_free_gas's_eV": 0.04, "gas's_wavenumbers_per_cm": [100, 110, 170, 190, 250, 2400], "gas's_bonds_Å": [1.118], "nearest_contacts_Å": "N···O 2.65, N···O 2.68, N···La 2.75, N···O 2.95, N···O 2.98, N···La 3.03", "gas's_Bader_charge": -0.16, "from_its_centre_to_the_untouched_film's_nearest_atom_Å": 1.78, "film's_largest_move_Å": "O 1.23", "film's_strain_energy_eV": 0.41, "film's_bonds_changed": {"broken": {"La–O": 2}, "made": {"La–O": 1}}, "gas's_atoms_from_its_centre_Å": "N 0.43 0.28 -0.22; N -0.43 -0.28 0.22", "film's_atoms_within_4_Å_of_that_centre": "O 0.70 -1.32 2.41; O -2.00 -1.11 -1.76; O 1.61 -0.33 -2.85; O -1.74 2.77 -0.42; La 2.58 1.41 -1.51; La -0.89 0.11 3.28; O 1.85 2.88 0.15; La -0.02 -2.14 -2.73; La 2.87 -0.82 1.84; La -2.39 1.26 -2.25; O 0.43 -3.41 -0.77; O -2.89 -0.08 2.04; La -3.12 -1.68 0.32; La 0.27 -3.36 1.57; O -1.02 2.47 2.61"}}, "cell 4": {"energy_above_the_free_gas_eV": {"r²SCAN+rVV10": 0.31, "rev-vdW-DF2": 0.39, "PBE0-D3(BJ)": 0.59, "r²SCAN": 0.66}, "r²SCAN+rVV10": {"zero-point_energy_above_the_free_gas's_eV": 0.05, "gas's_wavenumbers_per_cm": [140, 170, 210, 220, 290, 2300], "gas's_bonds_Å": [1.126], "nearest_contacts_Å": "N···O 2.49, N···O 2.67, N···La 2.83, N···O 2.85, N···O 2.86, N···La 2.89", "gas's_Bader_charge": -0.24, "from_its_centre_to_the_untouched_film's_nearest_atom_Å": 2.63, "film's_largest_move_Å": "O 0.30", "film's_strain_energy_eV": 0.19, "film's_bonds_changed": "none", "gas's_atoms_from_its_centre_Å": "N 0.30 -0.15 0.46; N -0.30 0.15 -0.46", "film's_atoms_within_4_Å_of_that_centre": "O -1.48 2.29 0.03; O 1.52 -1.56 -1.83; O 2.00 2.08 -0.09; O -0.43 -2.27 1.90; La 0.30 2.49 1.64; La 1.07 -2.93 0.14; La -2.65 -1.76 0.71; O -1.34 1.14 2.74; La 2.81 0.64 -1.64; O -2.99 -0.71 -1.31; La -2.29 1.40 -2.01; O 1.74 1.00 2.79; La -0.70 -1.88 -2.83; La 0.21 -0.54 3.55; O -1.21 -3.43 -1.00; O 3.01 -2.19 1.17; O -1.14 0.22 -3.78"}}, "cell 5": {"energy_above_the_free_gas_eV": {"r²SCAN+rVV10": 0.03, "rev-vdW-DF2": 0.11, "PBE0-D3(BJ)": 0.45, "r²SCAN": 0.39}, "r²SCAN+rVV10": {"zero-point_energy_above_the_free_gas's_eV": 0.04, "gas's_wavenumbers_per_cm": [100, 120, 160, 200, 220, 2380], "gas's_bonds_Å": [1.119], "nearest_contacts_Å": "N···La 2.86, N···O 2.88, N···La 2.88, N···O 2.90, N···O 2.95, N···O 2.96", "gas's_Bader_charge": -0.15, "from_its_centre_to_the_untouched_film's_nearest_atom_Å": 1.89, "film's_largest_move_Å": "O 2.21", "film's_strain_energy_eV": 0.16, "film's_bonds_changed": {"broken": {"La–O": 5}, "made": {"La–O": 5}}, "gas's_atoms_from_its_centre_Å": "N 0.15 -0.41 -0.35; N -0.15 0.41 0.35", "film's_atoms_within_4_Å_of_that_centre": "La 2.86 -0.02 0.87; O 2.27 1.97 -0.31; O 1.25 -0.88 2.62; O -2.95 -0.61 -0.73; O -2.10 2.13 -0.93; La -1.70 0.16 -2.67; O -1.80 -1.02 2.41; La -2.89 0.58 1.23; O -0.48 -3.15 0.23; La 0.96 -2.84 -1.62; La -0.13 3.22 -1.17; O 2.72 -2.22 -0.18; O 0.24 1.69 -3.15; O -0.04 -1.58 -3.24; La -0.23 -2.80 2.54; O -1.36 2.13 2.90"}}}, "notes_on_the_results": {"doubts": ["In cell 1, 1 of r²SCAN+rVV10's relaxations to a site didn't converge, so a lower site may have been missed.", "In cell 3, 1 of r²SCAN+rVV10's relaxations to a site didn't converge, so a lower site may have been missed.", "At cell 5's lowest site, the film's relaxation with the gas taken out failed, so that energy may include a settling of the film's own.", "In cell 5, 1 of r²SCAN+rVV10's relaxations to a site didn't converge, so a lower site may have been missed."]}, "run_times": ["r²SCAN+rVV10 relaxation and vibrations of the free gas, in VASP (2 atoms): 443 s on 16 vCPUs (Intel Xeon).", "single points in r²SCAN+rVV10, then rev-vdW-DF2, then r²SCAN, then PBE0-D3(BJ), in VASP, 16 runs (2 to 107 atoms): 156 to 14,137 s each on 16 vCPUs (AMD EPYC, Intel Xeon).", "r²SCAN+rVV10 relaxation of the film alone, in VASP, 13 runs (105 atoms): 457 to 11,728 s each on 16 vCPUs (AMD EPYC, Intel Xeon).", "the search for sites and paths with the learned potential PET-MAD-S 1.6, 5 runs (107 atoms): 7,490 to 10,902 s each on 16 vCPUs (AMD EPYC, Intel Xeon).", "r²SCAN+rVV10 relaxation of the gas at a site, in VASP, 15 runs (107 atoms): 1,058 to 11,791 s each on 16 vCPUs (AMD EPYC, Intel Xeon).", "a relaxation of the gas at a site, in VASP, with no result as it passed its time limit, 2 runs: 21,604 s each on 16 vCPUs (Intel Xeon).", "r²SCAN+rVV10 relaxation of the gas at a site, in VASP, 2 runs (107 atoms): 6,066 to 7,574 s each on 32 vCPUs (AMD EPYC, Intel Xeon).", "r²SCAN+rVV10 search for the saddle at a top, in VASP, 48 runs (107 atoms): 1,343 to 19,575 s each on 16 vCPUs (AMD EPYC, Intel Xeon).", "r²SCAN+rVV10 relaxations from both sides of the highest top, in VASP, 5 runs (107 atoms): 6,772 to 20,743 s each on 16 vCPUs (AMD EPYC, Intel Xeon).", "single points in r²SCAN+rVV10, in VASP, 10 runs (105 atoms): 981 to 1,950 s each on 16 vCPUs (AMD EPYC, Intel Xeon).", "r²SCAN+rVV10 vibrations of the gas in the held film, in VASP, 10 runs (107 atoms): 2,101 to 5,314 s each on 16 vCPUs (AMD EPYC, Intel Xeon).", "a search for the saddle at a top, in VASP, with no result as it passed its time limit, 2 runs: 28,804 s each on 16 vCPUs (Intel Xeon).", "r²SCAN+rVV10 search for the saddle at a top, in VASP, 2 runs (107 atoms): 10,187 to 21,208 s each on 32 vCPUs (AMD EPYC, Intel Xeon).", "a relaxation of the film alone, in VASP, with no result as it passed its time limit: 21,604 s on 16 vCPUs (Intel Xeon).", "a relaxation of the film alone, in VASP, with no result: 15,682 s on 32 vCPUs (AMD EPYC).", "a relaxation of the film alone, in VASP, with no result: 8,485 s on 16 vCPUs (Intel Xeon)."]}